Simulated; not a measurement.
{"subject": "Diffusion of one In adatom on bare Si(100), with buckled dimers (p(2×2))", "series": ["Adatoms on bare Si(100), with buckled dimers (p(2×2)), in which the adatom changes", "In adatoms on bare faces of compounds and semiconductors, in which the substrate changes"], "substrate": "The cell has H₁₆Si₅₆ and one adatom, in 10.87 × 10.87 Å at 90°, and is 24.7 Å high. The slab was cut from the bulk crystal, with 7 atomic layers and an H-capped back. The lowest 2 layers and their H are held. Its lattice constants are r²SCAN+rVV10's. The p(2×2) buckling stands in for the real face's closely related c(4×2). The clean slab was relaxed in each semilocal method, also from one random shake, which found nothing lower by over 0.02 eV.", "method": {"r²SCAN+rVV10": "Plane-wave PAW in the DFT code, with a cutoff of 510 eV (the middle of a smooth one), 2 × 2 k-points shifted off Γ, Gaussian smearing of 0.01 eV extrapolated to zero, and a dipole correction. Spin is collinear, with a free moment. Each site and saddle is converged to 0.03 eV/Å on DFT's own forces, and each saddle's DFT curvature along its path is negative or nearly zero, unless a doubt says otherwise. Forces had an SCF tolerance of 1e-6 eV an atom, which is looser than the default. Each energy had the default, and the program's search for lower electronic states.", "rev-vdW-DF2": "Converged in the same way in the same cell, with a cutoff of 510 eV. r²SCAN+rVV10's points didn't give its barriers, so it had a search of its own, from those paths.", "PBEsol": "Converged in the same way in the same cell, with a cutoff of 510 eV. r²SCAN+rVV10's points didn't give its barriers, so it had a search of its own, from those paths.", "HSE06+D3(BJ)": "Single points on r²SCAN+rVV10's structures, at 510 eV, with the search for lower electronic states. D3 has its published weights, under which its coefficients can jump along a path, so the barriers are HSE06's without it. Only each route's highest saddle was repeated.", "search": "The learned potential PET-MAD-S v1.6.0, corrected to this case's 75 r²SCAN+rVV10 points, proposed the structures. From 17 unlike places it found 6 sites and traced 10 paths between sites. Exchange with the surface's atoms isn't covered. Every energy here is DFT's, but which sites a saddle joins, and the stability of each point in other directions, rest on that corrected potential. Its last rounds also let routes stop at minima beneath the surface that lie above the lowest site, and those then count among its sites.", "left_out": "The energies have no zero-point or thermal part, and no spin–orbit coupling. The cell is neutral, and the surface has no defects but those named."}, "known_errors": ["Against 87 measured barriers on flat faces, mostly of metals, r²SCAN+rVV10's median error is 26% (0.08 eV), more often too high than too low, which misses our mark of 20%. Between cases that share an adatom or a substrate and differ by over 0.1 eV, it has the right order in 169 of 186 pairs, with a mean error of 47% of the mean difference. The measurements have errors too, and those of different laboratories sometimes differ severalfold. Only 9 of them aren't on metals (Ge(001), Si(001), TiO2(110), graphene), and there the median error is 31% (0.09 eV), or 26% in PBEsol.", "Against 26 measured adsorption energies of metal atoms, nearly all on metals, r²SCAN+rVV10's median error is 26% (0.53 eV; always guessing the measured median gives 15%), and it binds too strongly in 21. That misses our mark of 10%.", "A harder search from other starts, begun on another potential, was made for 19 random cases of this sort (4 slower ones, on the less symmetric faces above all, had not ended, and may do worse). It changed 1 of 18 barriers by over 0.03 eV (+0.12 eV), and 3 more had a value in only one of the searches. Rearranged structures are only met by chance, and it met one over 0.1 eV below the usual search's lowest in 4 of those cases. In one its lowest site was 0.1 eV (3%) lower.", "Thicker or wider slabs of this sort weren't tried with an adatom."], "meanings": "An adsorption energy is from the clean slab and the free atom, and is negative where the atom binds. A barrier for hopping is the highest saddle on the lowest route that was found from the adatom's lowest site to a copy of it, less that site's energy. A structure counts as rearranged, and not as a site, if an atom of the slab has left its place, or if the adatom lies over 2 Å below where it would touch the slab from above (by covalent radii).", "doubts": ["Some of these results are doubtful; see the notes after them."], "energies_eV": {"barrier for hopping, in the easiest direction": {"r²SCAN+rVV10": 0.298, "PBEsol": 0.239, "HSE06": 0.308}, "barrier for hopping, in any other direction": {"r²SCAN+rVV10": 0.336, "rev-vdW-DF2": 0.319, "PBEsol": 0.267, "HSE06": 0.308}, "adsorption energy": {"r²SCAN+rVV10": -2.751, "rev-vdW-DF2": -2.584, "PBEsol": -2.889, "HSE06+D3(BJ)": -2.665}}, "not_found": ["The barrier for hopping in the easiest direction isn't given in rev-vdW-DF2, as rev-vdW-DF2's lowest route misses r²SCAN+rVV10's saddle, though it converged that at 0.20 eV. That route's top lies 0.31 eV above the site."], "agreement_between_methods": ["The barrier for hopping spans 0.069 eV among these 3 methods, or 24% of their mean size.", "The adsorption energy spans 0.305 eV among these 4 methods, or 11% of their mean size.", "They agree on the sign of each energy that more than one of them gives."], "rates_per_second": {"about": "At 25, 100, 250 and 400 °C, for crossing one copy of that saddle from the site that its barrier counts from, by transition-state theory with no tunnelling or recrossing. Every method takes r²SCAN+rVV10's prefactors, which treat the adatom alone, on a held slab, as a quantum harmonic oscillator. The prefactors haven't been checked against measurements, and an error of 0.1 eV in a barrier changes a rate 49-fold at 25 °C and 5.6-fold at 400 °C.", "hopping, in the easiest direction": {"prefactor": "3.5e12, 3.5e12, 3.5e12, 3.5e12 (from vibrations of 1.0, 2.4 and 2.8 THz at the site, and 1.0 and 2.0 THz across the saddle)", "r²SCAN+rVV10": "3.2e7, 3.3e8, 4.7e9, 2.0e10", "PBEsol": "3.2e8, 2.1e9, 1.7e10, 5.6e10", "HSE06": "2.2e7, 2.4e8, 3.7e9, 1.7e10", "fastest_over_slowest": "15, 8.5, 4.6, 3.3"}, "hopping, in any other direction": {"prefactor": "2.6e12, 2.6e12, 2.6e12, 2.5e12 (from vibrations of 1.0, 2.4 and 2.8 THz at the site, and 1.1 and 2.4 THz across the saddle)", "r²SCAN+rVV10": "5.4e6, 7.4e7, 1.5e9, 7.8e9", "rev-vdW-DF2": "1.0e7, 1.3e8, 2.2e9, 1.0e10", "PBEsol": "7.9e7, 6.3e8, 6.8e9, 2.6e10", "HSE06": "1.6e7, 1.8e8, 2.8e9, 1.3e10", "fastest_over_slowest": "15, 8.5, 4.6, 3.3"}}, "routes_in_r²SCAN+rVV10": {"barrier for hopping, in the easiest direction": "The route runs along the dimer rows. On the corrected potential the route has 6 moves, of 2.6, 0.2, 3.8, 3.8, 0.2 and 2.6 Å, and advances by (-5.4, -5.4) Å. A move of under 0.3 Å is the surface's own rearrangement, such as a dimer's flip.", "barrier for hopping, in any other direction": "The route runs across the dimer rows. On the corrected potential the route has 4 moves, of 2.6, 0.2, 3.1 and 3.6 Å, and advances by (5.4, -5.4) Å. A move of under 0.3 Å is the surface's own rearrangement, such as a dimer's flip."}, "sites_and_saddles_in_r²SCAN+rVV10": {"lowest site": {"nearest_neighbours_A": "1 Si at 2.76, 1 Si at 2.78, 1 Si at 3.09", "height_over_the_clean_slab's_outermost_atom_A": 1.45, "most_displaced_atom_of_the_slab": "Si, by 0.33 Å", "adatom's_Bader_charge_e": 0.43, "adatom's_Hirshfeld_moment_muB": 0.0, "atoms_around_the_adatom_A": "In 0.00 0.00 0.00; Si -1.04 -1.85 -1.76; Si 1.77 0.72 -2.02; Si -0.15 -0.09 -3.09; Si 3.41 -0.94 -1.39; Si 0.56 -3.48 -2.24"}, "saddle of the hop in the easiest direction": {"energy_over_the_lowest_site_eV": 0.298, "nearest_neighbours_A": "1 Si at 2.90, 1 Si at 3.11, 1 Si at 3.31", "height_over_the_clean_slab's_outermost_atom_A": 0.86, "most_displaced_atom_of_the_slab": "Si, by 0.12 Å", "adatom's_Bader_charge_e": 0.53, "adatom's_Hirshfeld_moment_muB": 0.0, "adatom's_rough_share_of_the_motion_along_the_path": 0.88, "atoms_around_the_adatom_A": "In 0.00 0.00 0.00; Si 0.78 -2.62 -0.98; Si 1.73 -0.93 -2.41; Si -1.02 2.07 -2.37; Si -3.04 1.21 -1.60; Si 0.34 0.57 -3.63; Si -0.09 3.69 -0.89; Si 3.76 -0.12 -1.62"}, "saddle of the hop in another direction": {"energy_over_the_lowest_site_eV": 0.336, "nearest_neighbours_A": "1 Si at 2.78, 1 Si at 3.05, 1 Si at 3.15, 1 Si at 3.25", "height_over_the_clean_slab's_outermost_atom_A": 1.72, "most_displaced_atom_of_the_slab": "Si, by 0.37 Å", "adatom's_Bader_charge_e": 0.49, "adatom's_Hirshfeld_moment_muB": 0.15, "cell's_moment_muB": 1.0, "highest_filled_and_lowest_empty_level_at_the_sampled_k_points_from_the_vacuum_eV": {"r²SCAN+rVV10": [-4.7, -4.36], "HSE06+D3(BJ)": [-4.77, -4.15]}, "adatom's_rough_share_of_the_motion_along_the_path": 0.88, "atoms_around_the_adatom_A": "In 0.00 0.00 0.00; Si 2.02 0.51 -1.84; Si 0.24 2.17 -2.14; Si -2.60 -0.36 -1.75; Si -0.94 -1.96 -2.41; Si 1.10 -1.19 -3.21; Si -1.64 1.27 -3.21"}, "other site 1": {"energy_over_the_lowest_site_eV": 0.037, "nearest_neighbours_A": "1 Si at 2.75, 1 Si at 2.78", "height_over_the_clean_slab's_outermost_atom_A": 0.71, "most_displaced_atom_of_the_slab": "Si, by 0.49 Å", "adatom's_Bader_charge_e": 0.49, "adatom's_Hirshfeld_moment_muB": 0.0, "cell's_moment_muB": 1.0, "highest_filled_and_lowest_empty_level_at_the_sampled_k_points_from_the_vacuum_eV": {"r²SCAN+rVV10": [-4.85, -4.27]}, "atoms_around_the_adatom_A": "In 0.00 0.00 0.00; Si 1.77 -1.77 -1.15; Si -1.84 1.84 -0.97; Si -0.06 -2.79 -2.23; Si 2.79 0.06 -2.23; Si -2.84 0.14 -2.27; Si -0.14 2.85 -2.27; Si -1.44 -1.32 -3.48; Si 1.32 1.44 -3.48"}}, "in_the_other_searches": {"rev-vdW-DF2": {"lowest site": {"nearest_neighbours_A": "1 Si at 2.81, 1 Si at 2.85, 1 Si at 3.16", "size_of_the_adatom's_moment_muB": 0.0}, "saddle of the easiest hop": {"nearest_neighbours_A": "1 Si at 2.91, 1 Si at 3.07, 1 Si at 3.19", "size_of_the_adatom's_moment_muB": 0.0}}, "PBEsol": {"lowest site": {"nearest_neighbours_A": "1 Si at 2.77, 1 Si at 2.79, 1 Si at 3.11", "size_of_the_adatom's_moment_muB": 0.0}, "saddle of the easiest hop": {"nearest_neighbours_A": "1 Si at 3.02, 1 Si at 3.06, 1 Si at 3.15, 1 Si at 3.30, 1 Si at 3.52, 1 Si at 3.58", "size_of_the_adatom's_moment_muB": 0.0}}}, "clean_surface": {"band_edges_on_a_Γ_centred_2x2_mesh_from_the_vacuum_eV": {"r²SCAN+rVV10": [-5.36, -4.98], "HSE06+D3(BJ)": [-5.52, -4.79]}, "the_same_at_the_k_points_of_the_adatom's_runs,_which_can_miss_the_edges": {"r²SCAN+rVV10": [-5.35, -4.9], "HSE06+D3(BJ)": [-5.51, -4.7]}}, "free_atom": {"moment_muB": {"r²SCAN+rVV10": 1.0, "rev-vdW-DF2": 1.0, "PBEsol": 1.0, "HSE06+D3(BJ)": 1.0}}, "notes_on_the_results": {"doubts": ["The search in r²SCAN+rVV10 and rev-vdW-DF2 ended with a site or path that DFT hadn't converged and that might change a barrier.", "In r²SCAN+rVV10 the lowest site and saddle of the hop in the easiest direction have partly filled or nearly touching levels, so the energy and moment there may depend on the cell and the k-mesh, and no polaron was sought.", "For the lowest site, saddle of the hop in the easiest direction, saddle of the hop in another direction and clean slab, the program warned in HSE06+D3(BJ) that D3's coefficients switch near this geometry, which affects the adsorption energy.", "In HSE06+D3(BJ) the lowest site, saddle of the hop in the easiest direction and saddle of the hop in another direction have partly filled or nearly touching levels, so the energy and moment there may depend on the cell and the k-mesh, and no polaron was sought."]}, "run_times": ["r²SCAN+rVV10 relaxation of a clean slab (72 atoms): 61 s on 16 vCPUs (AMD EPYC).", "search for sites and paths on the learned potential PET-MAD-S v1.6.0 (73 atoms): 202 s on 8 vCPUs (AMD EPYC).", "r²SCAN+rVV10 single points that steer the search in the DFT code, 14 runs (73 atoms): 21 to 115 s each on 16 vCPUs (AMD EPYC, AMD EPYC 9755, Intel Xeon).", "search for sites and paths on the learned potential PET-MAD-S v1.6.0, corrected to the DFT points so far, 16 runs (73 atoms): 205 to 5,926 s each on 8 vCPUs (AMD EPYC, Intel Xeon).", "r²SCAN+rVV10 points that settle a minimum, and its search for lower states, in the DFT code, 3 runs (73 atoms): 206 to 460 s each on 16 vCPUs (AMD EPYC, Intel Xeon).", "r²SCAN+rVV10 points that settle a saddle, and its search for lower states, in the DFT code, 6 runs (73 atoms): 212 to 476 s each on 16 vCPUs (AMD EPYC, Intel Xeon).", "r²SCAN+rVV10 single point of a clean slab, with the search for lower states, in the DFT code (72 atoms): 67 s on 16 vCPUs (AMD EPYC).", "r²SCAN+rVV10 states of a free atom in the DFT code (1 atoms): 201 s on 8 vCPUs (AMD EPYC).", "r²SCAN+rVV10 single point of a clean slab, for its band edges, in the DFT code (72 atoms): 7 s on one H100.", "r²SCAN+rVV10 single points for the adatom's vibrations in the DFT code, 3 runs (73 atoms): 100 to 224 s each on 16 vCPUs (AMD EPYC 9755, Intel Xeon).", "rev-vdW-DF2 relaxation of a clean slab, 2 runs (72 atoms): 26 to 85 s each on 16 vCPUs (AMD EPYC).", "rev-vdW-DF2 single point of a clean slab, with the search for lower states, in the DFT code (72 atoms): 47 s on 16 vCPUs (AMD EPYC).", "rev-vdW-DF2 states of a free atom in the DFT code (1 atoms): 142 s on 8 vCPUs (AMD EPYC).", "rev-vdW-DF2 points that settle a minimum, and its search for lower states, in the DFT code, 3 runs (73 atoms): 95 to 307 s each on 16 vCPUs (AMD EPYC, Intel Xeon).", "rev-vdW-DF2 points that settle a saddle, and its search for lower states, in the DFT code, 26 runs (73 atoms): 102 to 911 s each on 16 vCPUs (AMD EPYC, AMD EPYC 9755, Intel Xeon, Intel Xeon 6975P-C).", "rev-vdW-DF2 single points that steer the search in the DFT code, 72 runs (73 atoms): 23 to 145 s each on 16 vCPUs (AMD EPYC, AMD EPYC 9755, Intel Xeon, Intel Xeon 6975P-C, Intel Xeon Platinum 8259CL).", "search for sites and paths on the learned potential PET-MAD-S v1.6.0, corrected to the DFT points so far, 43 runs (73 atoms): 740 to 3,861 s each on 16 vCPUs (AMD EPYC, Intel Xeon).", "rev-vdW-DF2 single points that steer the search in the DFT code, 87 runs (73 atoms): 8 to 33 s each on one H100.", "rev-vdW-DF2 points that settle a saddle, and its search for lower states, in the DFT code, 40 runs (73 atoms): 31 to 121 s each on one H100.", "rev-vdW-DF2 points that settle a minimum, and its search for lower states, in the DFT code, 9 runs (73 atoms): 30 to 65 s each on one H100.", "PBEsol relaxation of a clean slab, 2 runs (72 atoms): 13 to 61 s each on 16 vCPUs (AMD EPYC).", "PBEsol single point of a clean slab, with the search for lower states, in the DFT code (72 atoms): 36 s on 16 vCPUs (AMD EPYC).", "PBEsol states of a free atom in the DFT code (1 atoms): 118 s on 8 vCPUs (AMD EPYC).", "PBEsol points that settle a minimum, and its search for lower states, in the DFT code, 5 runs (73 atoms): 109 to 463 s each on 16 vCPUs (AMD EPYC 9755, Intel Xeon).", "PBEsol points that settle a saddle, and its search for lower states, in the DFT code, 25 runs (73 atoms): 96 to 842 s each on 16 vCPUs (AMD EPYC, AMD EPYC 9755, Intel Xeon, Intel Xeon 6975P-C, Intel Xeon Platinum 8259CL, Intel Xeon Platinum 8488C).", "PBEsol single points that steer the search in the DFT code, 67 runs (73 atoms): 14 to 110 s each on 16 vCPUs (AMD EPYC, AMD EPYC 9755, Intel Xeon, Intel Xeon 6975P-C, Intel Xeon Platinum 8488C).", "HSE06+D3(BJ) single point of a clean slab, with the search for lower states, in the DFT code (72 atoms): 26 s on one H100.", "HSE06+D3(BJ) states of a free atom in the DFT code (1 atoms): 234 s on 8 vCPUs (AMD EPYC).", "HSE06+D3(BJ) single point of a clean slab, for its band edges, in the DFT code (72 atoms): 10 s on one H100.", "HSE06+D3(BJ) single points, with the search for lower states, in the DFT code (73 atoms): 47 s on one H100.", "PBEsol single points that steer the search in the DFT code, 11 runs (73 atoms): 11 to 18 s each on one H100.", "PBEsol points that settle a saddle, and its search for lower states, in the DFT code, 3 runs (73 atoms): 34 to 63 s each on one H100."]}